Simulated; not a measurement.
{"formula": "Cs3K2YF9", "space_group": "P-3m1", "property": "magnetic ground state among collinear orders", "method": {"name": "r²SCAN", "program": "dft", "known_error": "On oxides and halides that come out as metals without a U in our tests, it told rightly whether a magnet has a net moment or is an antiferromagnet in 25 of 44, and gave moments to 32 of 38 that have no magnetic order. Its competing phases and elements may have used any of our builds. Put on one zero, their energies agreed within 0.13 meV per atom in nine of ten, but about one magnetic run in fifty ended in another state."}, "notes": ["The moments are spins alone, and a site's is that within a sphere whose radius is about 0.4 of its atom's shortest bond.", "A label such as F1 counts that element's sites, in the structure's order.", "r²SCAN can give a metal moments that are too large, or that the real one lacks, and can choose the wrong order."], "caution": "Some of these results are doubtful; see the notes after them.", "values": {"magnetic_order": "ferromagnetic", "kind_of_order_is_decided_in_this_method": false, "net_moment_μB_per_formula_unit": 1.0, "magnetisation_T": 0.035, "site_moments_μB": {"F1": 0.33}, "spin_polarisation_at_fermi_level_percent": -100, "whole_band_gap_of_the_insulating_spin_eV": 7.46, "list_of_orders": [{"order": "parallel spins", "energy_meV_per_magnetic_atom": 0}, {"order": "spins opposed in none of the F1–F1 pairs at 3.34 Å, none at 5.79 Å and all at 8.52 Å", "energy_meV_per_magnetic_atom": 0.1}, {"order": "spins opposed in 1/3 of the F1–F1 pairs at 3.34 Å, 2/3 at 5.79 Å and none at 8.52 Å", "energy_meV_per_magnetic_atom": 9.0}, {"order": "spins opposed in 1/3 of the F1–F1 pairs at 3.34 Å, 2/3 at 5.79 Å and all at 8.52 Å", "energy_meV_per_magnetic_atom": 9.1}]}, "structure": {"cell": {"a": 6.682, "c": 8.518}, "sites": [["Cs", "1a", 0, 0, 0], ["Cs", "2d", "1/3", "2/3", 0.3181], ["K", "2d", "1/3", "2/3", 0.8059], ["Y", "1b", 0, 0, 0.5], ["F", "3e", 0.5, 0, 0], ["F", "6i", 0.1518, 0.8482, 0.6479]], "relaxed_in": "r²SCAN", "starting_structure": "a calculated one from the Alexandria database"}, "ground_state": {"method": "r²SCAN", "program": "dft", "energy_above_hull_meV_per_atom": 64}, "notes_on_the_results": {"notes": ["By their coarse meshes of k-points, the list's energies can be several meV off.", "The polarisation is averaged over about 0.1 eV, and is negative since it favours the minority spin.", "The magnetic order is undecided, since the lowest states are too close to rank with confidence. One of them has opposed spins and no net moment, and the values are for another.", "This is the lowest state found from seven collinear starts. The list's distances and energies, per magnetic atom, are from rougher runs with fewer k-points, on the structure relaxed from parallel spins. With the full k-points, and relaxed only where that promised a gain, the best other state lies 0.1 meV per magnetic atom higher. The list leaves out further states, from +17.5 up. The atoms that count as magnetic here are 1/3 of the F.", "The ground state's Fermi level lies less than 0.1 eV below a gap of about 7.1 eV, with 1 hole between them for every 15 atoms. It is a half-metal, with its gap in the majority spin. The crystal's carriers and moments are those of holes in its anions' p bands. A functional without exact exchange spreads such holes too far, and so can a hybrid on the same symmetric structure. A real crystal would probably trap them, on single anions or in bonds between two, and not be a magnetic metal."]}}